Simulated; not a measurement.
{"formula": "Sr2MgSi2O7", "space_group": "P-42_1m", "property": "effective masses", "method": {"name": "r²SCAN without spin–orbit coupling or phonons, as the bare bands' conductivity masses, averaged over each edge's carriers at 300 K", "program": "The DFT code and BoltzTraP2 26.3.1"}, "notes": ["A carrier's mass is the harmonic mean over directions.", "The distance to the next band is the least at one k-point, among the states within 0.1 eV of the edge.", "The remaining notes are on the crystal's structure and ground state.", "The gap in r²SCAN is typically 20 to 30% too narrow, by our tests."], "caution": "Some of these results are doubtful; see the notes after them.", "values": {"electron_mass_mₑ": 0.47, "electron_masses_by_direction_mₑ": {"in the ab plane": 0.45, "along c": 0.49}, "electron_density_of_states_mass_mₑ": 0.46, "effective_density_of_conduction_states_at_300_K_per_cm3": 7.8e+18, "conduction_bottom_at": "Γ", "distance_to_the_next_conduction_band_eV": 1.74, "hole_mass_mₑ": 4.3, "hole_masses_by_direction_mₑ": {"in the ab plane": 18, "along c": 1.7}, "hole_density_of_states_mass_mₑ": 8.3, "effective_density_of_valence_states_at_300_K_per_cm3": 6e+20, "valence_top_at": "Z", "distance_to_the_next_valence_band_eV": 0.0}, "structure": {"cell": {"a": 8.013, "c": 5.163}, "sites": [["Sr", "4e", 0.1654, 0.6654, 0.4922], ["Mg", "2a", 0, 0, 0], ["Si", "4e", 0.3612, 0.8612, 0.0561], ["O", "2c", 0, 0.5, 0.837], ["O", "4e", 0.3601, 0.8601, 0.7454], ["O", "8f", 0.0794, 0.1899, 0.8019]], "relaxed_in": "r²SCAN", "starting_structure": "a measured one from the Crystallography Open Database"}, "ground_state": {"method": "r²SCAN", "program": "dft", "energy_above_hull_meV_per_atom": 0, "magnetic_order": "none"}, "notes_on_the_results": {"notes": ["The remaining notes are on the crystal's structure and ground state.", "Learned potentials relaxed some other structures of this formula and put them higher, and DFT didn't calculate them, so one may still be lower."], "on_the_method": {"known_error": "We have no test on bands as narrow as its holes', whose masses depend strongly on the functional, and whose real carriers often hop as small polarons, while in our tests the electrons' masses of 12 semiconductors were 8% off HSE06's."}}, "run_times": {"this_property": ["r²SCAN single point with band energies, 5 runs (24 atoms, 24 k-points): from 13 s (bands at 27 k-points) to 2.0 min (bands at 320 k-points) on 16 vCPUs (AMD EPYC), summing to 5.5 min.", "r²SCAN single point with band energies (24 atoms, 24 k-points, bands at 16 k-points): 15 s on 4 vCPUs (AMD EPYC).", "BoltzTraP2, band interpolation and Boltzmann transport (24 atoms, 9 bands, 285 irreducible k-points): 6 s on 4 vCPUs (Intel Xeon).", "Together these used 90 vCPU-minutes."]}}